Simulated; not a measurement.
{"formula": "Mg2Pd2Al3", "space_group": "C2/m", "property": "plasma frequency and Fermi velocity", "method": {"name": "r²SCAN", "program": "The DFT code and BoltzTraP2 26.3.1", "known_error": "In our tests on 28 metals, its plasma frequencies missed the measured ones by 13% in the median and were mostly too high, most of all in the magnets Fe and FeSn, at 1.7 and 2.6 times the measured."}, "notes": ["BoltzTraP2 interpolated the bands from 10704 irreducible k-points. The sums over the Fermi surface are at 300 K, without spin–orbit coupling. The plasma frequency is Drude's, unscreened. All electrons are taken to have one mean free path λ, which isn't calculated. Correlations that make electrons heavier are left out."], "structure": {"cell": {"a": 9.347, "b": 4.095, "c": 6.738, "beta": 111.89}, "sites": [["Mg", "4i", 0.3487, 0, 0.2105], ["Pd", "4i", 0.3673, 0, 0.7965], ["Al", "2a", 0, 0, 0], ["Al", "4i", 0.1353, 0, 0.4482]], "relaxed_in": "r²SCAN", "starting_structure": "a calculated one from the Open Quantum Materials Database"}, "values": {"plasma_frequency_eV": 5.49, "rms_fermi_velocity_1e5_m_per_s": 8.68, "resistivity_times_mean_free_path_1e-16_ohm_m2": 15.3, "lowest_plasma_frequency_eV": 4.04, "highest_plasma_frequency_eV": 6.82, "resistivity_times_mean_free_path_along_best_axis_1e-16_ohm_m2": 10.7, "resistivity_times_mean_free_path_along_worst_axis_1e-16_ohm_m2": 23.5}, "ground_state": {"method": "r²SCAN", "program": "dft", "energy_above_hull_meV_per_atom": 0, "magnetic_order": "none"}, "notes_on_the_results": {"notes": ["The plasma frequency is 6.82 eV along b, 5.26 at 6° from the normal to the ab plane and 4.04 at 6° from a, with a root mean square of 5.49. On their own k-mesh, these sums have 0.26 states per eV and atom at the Fermi level.", "The resistivity times λ is 10.7 × 10⁻¹⁶ Ω m² along b, 16.6 at 2° from the normal to the ab plane and 23.5 at 2° from a, with a harmonic mean of 15.3."]}, "run_times": {"this_property": ["r²SCAN single point with band energies, 14 runs (7 atoms, 400 k-points): from 8 s (bands at 320 k-points) to 25 s (bands at 2,140 k-points) on 16 vCPUs (AMD EPYC), summing to 3.8 min.", "BoltzTraP2, band interpolation and Boltzmann transport, 3 runs (7 atoms, 4 bands): from 9 s (205 irreducible k-points) to 15 s (1,326 irreducible k-points) on 4 vCPUs (Intel Xeon), summing to 34 s.", "BoltzTraP2, band interpolation and Boltzmann transport, 2 runs (7 atoms, 4 bands): 40 s (3,634 irreducible k-points) and 6.5 min (10,704 irreducible k-points) on 32 vCPUs (AMD EPYC).", "Together these used 4.9 vCPU-hours."]}}